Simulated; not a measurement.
{"formula": "BaYAgTe3", "space_group": "Cmcm", "property": "refractive index and optical absorption", "method": {"name": "r²SCAN+rVV10 by independent particles, moved to HSE06's gap, without excitons, local fields, phonons or spin–orbit coupling", "program": "dft", "known_error": "In our tests on 54 crystals with direct gaps over 1.2 eV, it missed the refractive index measured below the gap by 3% on average, while Abbe numbers were about a quarter too high, and absorption near the edge was often only half the measured."}, "notes": ["If p, d or f levels of Te form a band edge, spin–orbit coupling mixes them, which can brighten a weak or forbidden transition, though not one that parity forbids, and can shrink the spread between polarisations.", "The onsets share the error of HSE06's gap. In our tests on 80 compounds of Cu or Ag, HSE06 missed the measured gap by 0.35 eV on average, and was usually too narrow.", "Coordinates of k are in the reciprocal axes of the conventional cell.", "The remaining notes are on the crystal's structure and ground state.", "r²SCAN+rVV10 puts Cu's and Ag's filled d levels too high, so such a compound's gap is typically 0.6 to 1.1 eV too narrow, and can close.", "With spin–orbit coupling a gap in r²SCAN+rVV10 is usually too narrow, so it needn't be nearer the real one than the gap without."], "caution": "Some of these results are doubtful; see the notes after them.", "values": {"refractive_index_at_long_wavelengths": 2.81, "electronic_permittivity": 7.89, "refractive_index_at_589_nm": 3.18, "refractive_index_at_589_nm_by_polarisation": {"along a": 3.18, "along b": 3.18, "along c": 3.2}, "birefringence_at_long_wavelengths": 0.061, "birefringence_at_589_nm": 0.018, "abbe_number": null, "onset_of_direct_absorption_at_1_per_μm_eV": 1.78, "onset_above_band_gap_eV": 0.42, "onset_of_direct_absorption_at_10_per_μm_eV": 2.93, "direct_absorption_at_589_nm_per_μm": 1.4, "efficiency_of_an_ideal_solar_cell_0.5_μm_thick_by_direct_absorption_percent": 17.1}, "structure": {"cell": {"a": 4.505, "b": 14.955, "c": 11.417}, "sites": [["Ag", "4c", 0, 0.4683, 0.25], ["Ba", "4c", 0, 0.7551, 0.25], ["Y", "4a", 0, 0, 0], ["Te", "4c", 0, 0.0797, 0.25], ["Te", "8f", 0, 0.3608, 0.0509]], "relaxed_in": "r²SCAN+rVV10", "starting_structure": "a measured one from the Crystallography Open Database"}, "ground_state": {"method": "r²SCAN+rVV10", "program": "dft", "energy_above_hull_meV_per_atom": 0, "magnetic_order": "none"}, "notes_on_the_results": {"notes": ["Every transition is moved up by 0.35 eV, which makes the least direct gap 1.68 eV, as in HSE06. The band gap in HSE06 is 1.36 eV, and without phonons nothing is absorbed between the two.", "The transition across r²SCAN+rVV10's least direct gap, at the zone-boundary point k = (0, 1, 0), is weak: its Kane energy 2|p|²/m is 0.02 eV, as a mean over polarisations (0.00 along a, 0.00 along b and 0.07 along c). The first transition at that point whose mean Kane energy is 1 eV or more lies 1.45 eV higher.", "Some polarisation reaches 1 per μm at 1.74 eV, and at 2.52 eV all of them do, a spread of 0.78 eV. By axis, it is first reached at 1.74 eV along a, 2.04 eV along b and 2.52 eV along c.", "Up to 9 eV, the mean ε₂, smoothed, has peaks of 13 at 3.5 eV and 12 at 4.4 eV.", "Light of 589 nm lies above the direct gap, so the index there is the real part of a complex one, which we haven't tested and which can change fast with the wavelength. The mean index rises by 0.3261 from 656 to 486 nm, for an Abbe number of 6.7, which doesn't count, since the crystal absorbs at or near those wavelengths.", "Sunlight (AM1.5G) offers 34.3 mA/cm² above the band gap of 1.36 eV, of which a film 500 nm thick on a mirror, with no reflection at its front, absorbs 17.7 by direct transitions. With only the radiative loss of a perfect absorber with that gap, a film's efficiency would be 17.1%. With so indirect a gap a real film also absorbs with a phonon's help, as silicon does, and could be far more efficient.", "Spin–orbit coupling, which is left out, narrows the least direct gap by 0.20 eV, and may move the onsets by as much. The absorption at 589 nm could then be much stronger."]}, "run_times": {"this_property": ["HSE06 single point (12 atoms, 48 k-points): 18 s on 32 vCPUs (AMD EPYC).", "r²SCAN+rVV10 single point with independent-particle optics, 2 runs (12 atoms, 40 k-points): 24 s (1 k-point for the optics, 40 empty bands) and 20 min (87 empty bands) on 4 vCPUs.", "Together these used 90 vCPU-minutes."]}}